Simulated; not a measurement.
{"subject": "A step of wet etching: the Si–O bond of Si(OSiH₃)₂(OH)–OH, attacked in water by HF₂⁻ with NH₄⁺, with 3 further water molecules", "context": "The cluster is a free molecule that stands for one site of SiO₂, with no lattice to hold it. The etchant is met in buffered HF. Clusters and etchants are crossed systematically, so this needn't be a workable etch, and one step's rate isn't a film's etch rate.", "cluster_smiles": "O[Si:1](O[SiH3])(O[SiH3])[OH:2]", "etchant_smiles": "[F-:3].F.[NH4+]", "numbered_atoms": "1 is the centre, 2 leaves it, and 3 or an atom like it attacks. Protons on N, O, S and halogens are free to move, so the names are of the starting forms.", "total_charge": 0, "method": {"search": "A learned potential (OrbMol-v2), with a correction for the solvent that we fitted to DFT, searched at random for the complexes, intermediates and saddles, with protons passing directly or by way of the other molecules. It kept only paths on which the named etchant breaks the named bond, though a water may bind the centre too, and which leave the cluster's other bonds whole. So an attack by another of the molecules, on another bond or on a capping group may be faster. Most of that search ran on a quicker network that we taught to copy the potential, which then refined the lowest. All structures are closed shells, so no path by way of radicals, or of the solid's own electrons and holes, was searched.", "structures_and_vibrations": "B3LYP-D4 in PySCF, in a C-PCM continuum of water with SMD's radii (but at least 2 Å for metals), then converged the lowest candidates, followed each saddle downhill to both its ends by relaxations in short steps, and gave the vibrations, by differences of its forces. Its basis is def2-SVP on H to F, and def2-TZVP on heavier atoms without the main groups' f functions, with diffuse functions on N, chalcogens and halogens. Every structure, vibration and energy here is from DFT or beyond. ", "energies": "Final energies are single points by PySCF, in the def2-TZVPD basis with density fitting, in SMD's continuum of water at 25 °C, with SMD18's radii for Br and I and at least 2 Å for each metal. Elements past Kr have def2's scalar-relativistic core potentials, and there is no other relativity, no spin–orbit coupling and no counterpoise correction. The second continuum is C-PCM, with 1.2 times the van der Waals radii (1.32 Å for H, and at least 2.4 Å for metals) and no surface tensions. The values in a vacuum are on the same structures. There most ions with two or more negative charges don't bind their last electrons, which only the basis holds in. CCSD(T) is a composite estimate of its basis limit in a vacuum, with ωB97M-V's solvation energy added: Hartree–Fock in quadruple zeta, MP2's correlation extrapolated from triple and quadruple zeta (both by PySCF), and Psi4's DLPNO-CCSD(T) less its local MP2 in triple zeta, with its normal cut-offs, but for a tight one on pairs and looser ones on triples. The bases are jun-cc-pV(n+d)Z for H, B to F and Al to Cl, cc-pwCVnZ for the d block, and aug-cc-pwCVnZ less its highest diffuse shell for the heavier p block, with core potentials from Cu on. The d block's outer cores and the heavier p block's d shells are correlated, and other cores are frozen. On 14 small reactions of ours, the local approximation was 0.014 eV (0.6% of their mean size) from canonical CCSD(T) on average, and at most 0.04 eV (3%), and bound every complex a little too weakly.", "charges_and_bond_orders": "Charges, Wiberg's bond orders (both in intrinsic atomic orbitals) and frontier levels are ωB97M-V's in SMD. Atoms are numbered by their lines in that point's own structure, and angles are in degrees.", "free_energies": "A free energy adds to each method's energy the zero-point and thermal terms of a rigid rotor and harmonic oscillator, with Grimme's free-rotor entropy for soft modes, at 1 mol/L. Each state is the lowest arrangement that was found for it, with no symmetry number or entropy of conformers, so values are for one bond. Changes of conformer and of hydrogen bonds, the moves of protons away from an intermediate's centre or within the reactants' and products' complexes, and a metal's uptake of water are all taken to be fast.", "barriers_and_rates": "The barrier is the largest rise in free energy along the path, from the separate reactants, their complex, or any intermediate that is reached before that rise's top. B3LYP-D4, with estimated thermal terms, judges which minima off the path are so reached. But where such a minimum seemed deep enough to raise the barrier, and its way in lay within about 30 kJ/mol of that top, ωB97M-V at 25 °C settles it for all methods. Every method's barrier is along the path that is lowest by ωB97M-V, which needn't be its own lowest. Rates are Eyring's, with no tunnelling or recrossing. The continuum is that of pure water at 25 °C at every temperature, which is a rough stand-in for a hot or concentrated bath, and its own entropy is counted in the energy. Bringing molecules together costs a gas's entropy here, so a barrier from the separate reactants probably grows too fast with temperature, by roughly 15 kJ/mol in 100 K, and these rates give no reliable activation energy."}, "known_errors": "These calculations missed their check against measurements, in every method. On 31 measured rates of molecules in water, ωB97M-V's barriers are 13 kJ/mol (17%) off on average, which is over a hundredfold in rate. It orders 49 of 53 clearly different pairs of molecules' rates rightly, but its differences are about as far off as the measured ones are large. Against 19 etch rates of Si, Ge and their compounds, each taken as one site's barrier, it's 27 kJ/mol (30%) off, and orders only 16 of 21 clear pairs rightly, so it doesn't predict selectivities. Its 22 activation energies are 30 kJ/mol (51%) too low on average. No molecule tested an oxidation, fluoride's attack on Si, or any bond of Si or Ge but Si–O, and nothing tested HfO₂, ZrO₂, a low-k film or any III–V compound but AlN. For Si–O bonds, ωB97M-V's barriers are 13 kJ/mol (19%) too high on average for four methylsiloxanes with H₃O⁺ and OH⁻, but 30 (30%) too low against six etch rates of silica. In our own tests, three new searches in place of the one, with an earlier and less thorough way of following them up, moved 102 barriers by 4 kJ/mol (6%) on average, 13 of them by over 10, and by at most 26. Converging and vibrating the structures again in a triple-zeta basis on every atom moved 21 smaller cases' barriers by 1.2 kJ/mol (1.4%) on average, and by at most 4. The forces leave out the grid's response. Adding it, on a finer grid, moved 34 structures' free energies by 0.3 kJ/mol on average (0.4% of a typical barrier), and by at most 3.", "separate_reactants": {"about": "The zero of every level is the cluster alone at 1 mol/L, and the etchant together with its waters at 1 mol/L, each in the continuum. That leaves out the coming together of HF₂⁻ and NH₄⁺ from a dilute bath, whose free energy is +11 kJ/mol by ωB97M-V at 1 mol/L, from three waters round each.", "cluster": {"centre": "Si2", "centre's_charge": 1.96, "centre's_neighbours": [{"atoms": "Si2–O3", "group": "OH, which leaves", "length_ang": 1.636, "bond_order": 0.75, "charge": -0.91, "hydrogen_bonds_accepted": 0}, {"atoms": "Si2–O1", "group": "OH", "length_ang": 1.633, "bond_order": 0.76, "charge": -0.91, "hydrogen_bonds_accepted": 0, "angle_from_the_leaving_atom": 113}, {"atoms": "Si2–O4", "group": "O(Si)", "length_ang": 1.619, "bond_order": 0.72, "charge": -1.02, "hydrogen_bonds_accepted": 0, "angle_from_the_leaving_atom": 106}, {"atoms": "Si2–O6", "group": "O(Si)", "length_ang": 1.619, "bond_order": 0.73, "charge": -1.02, "hydrogen_bonds_accepted": 0, "angle_from_the_leaving_atom": 112}], "highest_filled_eV": -11.099, "lowest_empty_eV": 0.637, "imaginary_modes_counted_as_real_per_cm": ["16i"]}, "etchant_with_its_waters": {"molecules": "HF₂⁻ + NH₄⁺ + 3 H₂O", "highest_filled_eV": -11.541}}, "mechanism": "associative: the centre takes a new group, and the bond breaks afterwards", "lowest_path_found": [{"point": "the reactants' complex", "molecules": "Si₃H₈O₄ + HF₂⁻ + NH₄⁺ + 3 H₂O", "free_energy_at_25_C_kJ_per_mol": {"ωB97M-V": 11.8, "PBE0-D3(BJ)": 6.2, "r²SCAN-D4": 4.4, "LC-ωPBE-D3(BJ)": 11.0, "ωB97M-V in C-PCM": 15.3}, "energy_without_thermal_terms_by_ωB97M-V_kJ_per_mol": -50.8, "centre": "Si2", "centre's_charge": 1.94, "centre's_neighbours": [{"atoms": "Si2–O7", "group": "OH, which leaves", "length_ang": 1.634, "bond_order": 0.74, "charge": -0.91, "hydrogen_bonds_accepted": 1}, {"atoms": "Si2–O1", "group": "OH", "length_ang": 1.624, "bond_order": 0.79, "charge": -0.93, "hydrogen_bonds_accepted": 0, "angle_from_the_leaving_atom": 112}, {"atoms": "Si2–O3", "group": "O(Si)", "length_ang": 1.625, "bond_order": 0.71, "charge": -1.02, "hydrogen_bonds_accepted": 0, "angle_from_the_leaving_atom": 106}, {"atoms": "Si2–O5", "group": "O(Si)", "length_ang": 1.624, "bond_order": 0.72, "charge": -1.02, "hydrogen_bonds_accepted": 0, "angle_from_the_leaving_atom": 111}]}, {"point": "saddle 1", "what": "Between the two ends of its descents, Si2–F9 forms.", "unstable_mode_per_cm": "139i", "that_mode_mostly_changes": ["Si2–F9"], "free_energy_at_25_C_kJ_per_mol": {"ωB97M-V": 49.1, "PBE0-D3(BJ)": 52.9, "r²SCAN-D4": 43.1, "LC-ωPBE-D3(BJ)": 53.2, "ωB97M-V in C-PCM": 55.2}, "energy_without_thermal_terms_by_ωB97M-V_kJ_per_mol": -25.7, "centre": "Si2", "centre's_charge": 1.89, "centre's_neighbours": [{"atoms": "Si2–O7", "group": "OH, which leaves", "length_ang": 1.665, "bond_order": 0.7, "charge": -0.87, "hydrogen_bonds_accepted": 1}, {"atoms": "Si2–O1", "group": "OH", "length_ang": 1.641, "bond_order": 0.77, "charge": -0.91, "hydrogen_bonds_accepted": 0, "angle_from_the_leaving_atom": 121}, {"atoms": "Si2–O3", "group": "O(Si)", "length_ang": 1.672, "bond_order": 0.64, "charge": -1.03, "hydrogen_bonds_accepted": 0, "angle_from_the_leaving_atom": 95}, {"atoms": "Si2–O5", "group": "O(Si)", "length_ang": 1.66, "bond_order": 0.66, "charge": -1.0, "hydrogen_bonds_accepted": 1, "angle_from_the_leaving_atom": 117}, {"atoms": "Si2–F9", "group": "F", "length_ang": 2.137, "bond_order": 0.24, "charge": -0.64, "hydrogen_bonds_accepted": 2, "angle_from_the_leaving_atom": 81}]}, {"point": "intermediate 1", "what": "an adduct", "molecules": "Si₃H₈O₄F⁻ + HF + NH₄⁺ + 3 H₂O", "free_energy_at_25_C_kJ_per_mol": {"ωB97M-V": 35.7, "PBE0-D3(BJ)": 38.0, "r²SCAN-D4": 28.9, "LC-ωPBE-D3(BJ)": 39.1, "ωB97M-V in C-PCM": 39.0}, "energy_without_thermal_terms_by_ωB97M-V_kJ_per_mol": -41.2, "centre": "Si2", "centre's_charge": 1.89, "centre's_neighbours": [{"atoms": "Si2–O7", "group": "OH, which leaves", "length_ang": 1.677, "bond_order": 0.7, "charge": -0.9, "hydrogen_bonds_accepted": 1}, {"atoms": "Si2–O1", "group": "OH", "length_ang": 1.687, "bond_order": 0.67, "charge": -0.87, "hydrogen_bonds_accepted": 1, "angle_from_the_leaving_atom": 120}, {"atoms": "Si2–O3", "group": "O(Si)", "length_ang": 1.734, "bond_order": 0.55, "charge": -1.01, "hydrogen_bonds_accepted": 1, "angle_from_the_leaving_atom": 91}, {"atoms": "Si2–O5", "group": "O(Si)", "length_ang": 1.665, "bond_order": 0.67, "charge": -1.01, "hydrogen_bonds_accepted": 0, "angle_from_the_leaving_atom": 121}, {"atoms": "Si2–F9", "group": "F", "length_ang": 1.8, "bond_order": 0.43, "charge": -0.62, "hydrogen_bonds_accepted": 1, "angle_from_the_leaving_atom": 89}]}, {"point": "saddle 2", "what": "Between the two ends of its descents, H22 moves from O12 to O1.", "unstable_mode_per_cm": "564i", "that_mode_mostly_changes": ["O12–H22", "O1–H22"], "free_energy_at_25_C_kJ_per_mol": {"ωB97M-V": 58.2, "PBE0-D3(BJ)": 57.4, "r²SCAN-D4": 46.9, "LC-ωPBE-D3(BJ)": 58.6, "ωB97M-V in C-PCM": 64.3}, "energy_without_thermal_terms_by_ωB97M-V_kJ_per_mol": -7.0, "centre": "Si2", "centre's_charge": 1.91, "centre's_neighbours": [{"atoms": "Si2–O7", "group": "OH, which leaves", "length_ang": 1.675, "bond_order": 0.7, "charge": -0.87, "hydrogen_bonds_accepted": 1}, {"atoms": "Si2–O1", "group": "OH₂", "length_ang": 1.815, "bond_order": 0.48, "charge": -0.77, "hydrogen_bonds_accepted": 0, "angle_from_the_leaving_atom": 86}, {"atoms": "Si2–O3", "group": "O(Si)", "length_ang": 1.729, "bond_order": 0.59, "charge": -1.03, "hydrogen_bonds_accepted": 0, "angle_from_the_leaving_atom": 92}, {"atoms": "Si2–O5", "group": "O(Si)", "length_ang": 1.659, "bond_order": 0.68, "charge": -1.02, "hydrogen_bonds_accepted": 0, "angle_from_the_leaving_atom": 123}, {"atoms": "Si2–F8", "group": "F", "length_ang": 1.67, "bond_order": 0.55, "charge": -0.58, "hydrogen_bonds_accepted": 1, "angle_from_the_leaving_atom": 122}], "other_changing_bonds": [{"atoms": "O1–H22", "length_ang": 1.205, "bond_order": 0.42}, {"atoms": "O12–H22", "length_ang": 1.21, "bond_order": 0.42}]}, {"point": "intermediate 2", "what": "an adduct", "molecules": "Si₃H₉O₄F + F⁻ + NH₄⁺ + 3 H₂O", "free_energy_at_25_C_kJ_per_mol": {"ωB97M-V": 26.2, "PBE0-D3(BJ)": 34.8, "r²SCAN-D4": 22.8, "LC-ωPBE-D3(BJ)": 30.4, "ωB97M-V in C-PCM": 36.6}, "energy_without_thermal_terms_by_ωB97M-V_kJ_per_mol": -46.1, "note": "It's the same molecule as intermediate 3, but for its conformer and any protons away from the centre, with a like group named as the one that leaves. So no saddle need be crossed between them.", "centre": "Si2", "centre's_charge": 1.91, "centre's_neighbours": [{"atoms": "Si2–O7", "group": "OH, which leaves", "length_ang": 1.662, "bond_order": 0.73, "charge": -0.91, "hydrogen_bonds_accepted": 0}, {"atoms": "Si2–O1", "group": "OH₂", "length_ang": 1.869, "bond_order": 0.41, "charge": -0.72, "hydrogen_bonds_accepted": 0, "angle_from_the_leaving_atom": 86}, {"atoms": "Si2–O3", "group": "O(Si)", "length_ang": 1.656, "bond_order": 0.68, "charge": -1.02, "hydrogen_bonds_accepted": 0, "angle_from_the_leaving_atom": 122}, {"atoms": "Si2–O5", "group": "O(Si)", "length_ang": 1.656, "bond_order": 0.68, "charge": -1.02, "hydrogen_bonds_accepted": 0, "angle_from_the_leaving_atom": 120}, {"atoms": "Si2–F9", "group": "F", "length_ang": 1.721, "bond_order": 0.49, "charge": -0.63, "hydrogen_bonds_accepted": 0, "angle_from_the_leaving_atom": 92}], "imaginary_modes_counted_as_real_per_cm": ["53i"]}, {"point": "intermediate 3", "what": "an adduct", "molecules": "Si₃H₉O₄F + F⁻ + NH₄⁺ + 3 H₂O", "free_energy_at_25_C_kJ_per_mol": {"ωB97M-V": 31.3, "PBE0-D3(BJ)": 36.3, "r²SCAN-D4": 25.3, "LC-ωPBE-D3(BJ)": 36.2, "ωB97M-V in C-PCM": 34.7}, "energy_without_thermal_terms_by_ωB97M-V_kJ_per_mol": -51.6, "note": "It's the same molecule as intermediate 2, but for its conformer and any protons away from the centre, with a like group named as the one that leaves. So no saddle need be crossed between them.", "centre": "Si2", "centre's_charge": 1.9, "centre's_neighbours": [{"atoms": "Si2–O7", "group": "OH₂, which leaves", "length_ang": 1.89, "bond_order": 0.41, "charge": -0.72, "hydrogen_bonds_accepted": 0}, {"atoms": "Si2–O1", "group": "OH", "length_ang": 1.662, "bond_order": 0.72, "charge": -0.89, "hydrogen_bonds_accepted": 1, "angle_from_the_leaving_atom": 92}, {"atoms": "Si2–O3", "group": "O(Si)", "length_ang": 1.655, "bond_order": 0.69, "charge": -1.02, "hydrogen_bonds_accepted": 0, "angle_from_the_leaving_atom": 86}, {"atoms": "Si2–O5", "group": "O(Si)", "length_ang": 1.657, "bond_order": 0.68, "charge": -1.02, "hydrogen_bonds_accepted": 0, "angle_from_the_leaving_atom": 86}, {"atoms": "Si2–F8", "group": "F", "length_ang": 1.711, "bond_order": 0.49, "charge": -0.63, "hydrogen_bonds_accepted": 0, "angle_from_the_leaving_atom": 178}]}, {"point": "saddle 3", "what": "Between the two ends of its descents, Si2–O7 breaks.", "unstable_mode_per_cm": "119i", "that_mode_mostly_changes": ["Si2–O7"], "free_energy_at_25_C_kJ_per_mol": {"ωB97M-V": 33.5, "PBE0-D3(BJ)": 39.4, "r²SCAN-D4": 30.5, "LC-ωPBE-D3(BJ)": 40.8, "ωB97M-V in C-PCM": 36.0}, "energy_without_thermal_terms_by_ωB97M-V_kJ_per_mol": -44.8, "centre": "Si2", "centre's_charge": 1.94, "centre's_neighbours": [{"atoms": "Si2–O7", "group": "OH₂, which leaves", "length_ang": 2.241, "bond_order": 0.23, "charge": -0.74, "hydrogen_bonds_accepted": 0}, {"atoms": "Si2–O1", "group": "OH", "length_ang": 1.639, "bond_order": 0.76, "charge": -0.9, "hydrogen_bonds_accepted": 1, "angle_from_the_leaving_atom": 85}, {"atoms": "Si2–O3", "group": "O(Si)", "length_ang": 1.631, "bond_order": 0.72, "charge": -1.02, "hydrogen_bonds_accepted": 0, "angle_from_the_leaving_atom": 83}, {"atoms": "Si2–O5", "group": "O(Si)", "length_ang": 1.633, "bond_order": 0.71, "charge": -1.02, "hydrogen_bonds_accepted": 0, "angle_from_the_leaving_atom": 81}, {"atoms": "Si2–F8", "group": "F", "length_ang": 1.657, "bond_order": 0.55, "charge": -0.62, "hydrogen_bonds_accepted": 0, "angle_from_the_leaving_atom": 179}]}, {"point": "the products' complex", "molecules": "Si₃H₇O₃F + F⁻ + NH₄⁺ + 4 H₂O", "free_energy_at_25_C_kJ_per_mol": {"ωB97M-V": 13.1, "PBE0-D3(BJ)": 10.1, "r²SCAN-D4": 8.4, "LC-ωPBE-D3(BJ)": 13.3, "ωB97M-V in C-PCM": 17.9}, "energy_without_thermal_terms_by_ωB97M-V_kJ_per_mol": -58.0, "centre": "Si2", "centre's_charge": 1.99, "centre's_neighbours": [{"atoms": "Si2–O7", "group": "OH₂, which leaves", "length_ang": 4.03, "bond_order": 0, "charge": -0.8, "hydrogen_bonds_accepted": 1}, {"atoms": "Si2–O1", "group": "OH", "length_ang": 1.607, "bond_order": 0.81, "charge": -0.93, "hydrogen_bonds_accepted": 1}, {"atoms": "Si2–O3", "group": "O(Si)", "length_ang": 1.615, "bond_order": 0.74, "charge": -1.02, "hydrogen_bonds_accepted": 0}, {"atoms": "Si2–O5", "group": "O(Si)", "length_ang": 1.611, "bond_order": 0.75, "charge": -1.01, "hydrogen_bonds_accepted": 0}, {"atoms": "Si2–F8", "group": "F", "length_ang": 1.612, "bond_order": 0.62, "charge": -0.58, "hydrogen_bonds_accepted": 0}]}], "barrier": {"at_25_C_kJ_per_mol": {"ωB97M-V": 58.2, "PBE0-D3(BJ)": 57.4, "r²SCAN-D4": 46.9, "LC-ωPBE-D3(BJ)": 58.6, "ωB97M-V in C-PCM": 64.3}, "range_over_the_methods_kJ_per_mol": 17.4, "that_range_as_percent_of_ωB97M-V's_barrier": 30, "by_ωB97M-V_it_runs": "from the separate reactants to saddle 2", "its_parts_by_ωB97M-V_kJ_per_mol": {"energy_in_a_vacuum": -12.1, "the_continuum": 5.1, "zero_point_energy": 7.2, "thermal_enthalpy": -2.6, "minus_T_times_entropy": 60.5}, "the_same_rise_by_the_structures'_B3LYP-D4_kJ_per_mol": 69.8}, "rates": [{"celsius": 25, "barrier_by_ωB97M-V_kJ_per_mol": 58.2, "log10_of_the_rate_per_second_with_1_mol_per_L_of_etchant_with_its_parts_together": {"ωB97M-V": 2.6, "PBE0-D3(BJ)": 2.7, "r²SCAN-D4": 4.6, "LC-ωPBE-D3(BJ)": 2.5, "ωB97M-V in C-PCM": 1.5}}, {"celsius": 80, "barrier_by_ωB97M-V_kJ_per_mol": 69.7, "log10_of_the_rate_per_second_with_1_mol_per_L_of_etchant_with_its_parts_together": {"ωB97M-V": 2.6, "PBE0-D3(BJ)": 2.7, "r²SCAN-D4": 4.2, "LC-ωPBE-D3(BJ)": 2.5, "ωB97M-V in C-PCM": 1.7}}], "another_path": {"mechanism": "associative: the centre takes a new group, and the bond breaks afterwards", "points": ["the reactants' complex", {"point": "saddle 4", "what": "Between the two ends of its descents, Si2–F8 forms and H26 moves from F9 to O7.", "unstable_mode_per_cm": "94i", "that_mode_mostly_changes": ["Si2–F8"], "free_energy_at_25_C_kJ_per_mol": {"ωB97M-V": 61.7, "PBE0-D3(BJ)": 68.7, "r²SCAN-D4": 60.3, "LC-ωPBE-D3(BJ)": 67.2, "ωB97M-V in C-PCM": 67.3}, "energy_without_thermal_terms_by_ωB97M-V_kJ_per_mol": -8.6, "centre": "Si2", "centre's_charge": 1.92, "centre's_neighbours": [{"atoms": "Si2–O7", "group": "OH, which leaves", "length_ang": 1.667, "bond_order": 0.66, "charge": -0.85, "hydrogen_bonds_accepted": 1}, {"atoms": "Si2–O1", "group": "OH", "length_ang": 1.64, "bond_order": 0.76, "charge": -0.92, "hydrogen_bonds_accepted": 0, "angle_from_the_leaving_atom": 102}, {"atoms": "Si2–O3", "group": "O(Si)", "length_ang": 1.646, "bond_order": 0.69, "charge": -1.0, "hydrogen_bonds_accepted": 1, "angle_from_the_leaving_atom": 104}, {"atoms": "Si2–O5", "group": "O(Si)", "length_ang": 1.625, "bond_order": 0.73, "charge": -1.01, "hydrogen_bonds_accepted": 0, "angle_from_the_leaving_atom": 100}, {"atoms": "Si2–F8", "group": "F", "length_ang": 2.377, "bond_order": 0.13, "charge": -0.68, "hydrogen_bonds_accepted": 1, "angle_from_the_leaving_atom": 178}], "other_changing_bonds": [{"atoms": "O7–H26", "length_ang": 1.388, "bond_order": 0.26}, {"atoms": "F9–H26", "length_ang": 1.02, "bond_order": 0.55}]}, "intermediate 3", "saddle 3", "the products' complex"], "barrier_at_25_C_kJ_per_mol": {"ωB97M-V": 61.7, "PBE0-D3(BJ)": 68.7, "r²SCAN-D4": 60.3, "LC-ωPBE-D3(BJ)": 67.2, "ωB97M-V in C-PCM": 67.3}}, "net_reaction": {"about": "That bond's reaction with the neutral reagent, between separate molecules in the continuum with no explicit water, each at 1 mol/L but for water, which is pure. Against eight measured equilibria, ωB97M-V's net reactions are 28 kJ/mol (109%) too favourable for the four in which HF replaces a borate's OH, and 6 (47%) off on average for the rest. Against the NBS tables (Wagman et al., J. Phys. Chem. Ref. Data 11, Suppl. 2, 1982), ωB97M-V in SMD hydrates a lone HF 14 kJ/mol (43%) too weakly, and a water 4 kJ/mol (16%) too strongly, which by itself makes the side with HF too high.", "smiles": "F + O[Si](O)(O[SiH3])O[SiH3] >> O + O[Si](F)(O[SiH3])O[SiH3]", "free_energy_at_25_C_kJ_per_mol": {"ωB97M-V": -30.9, "PBE0-D3(BJ)": -29.8, "r²SCAN-D4": -32.9, "LC-ωPBE-D3(BJ)": -29.9, "CCSD(T)": -32.2, "ωB97M-V in C-PCM": -28.4}, "energy_without_thermal_terms_by_ωB97M-V_kJ_per_mol": -40.3}, "other_saddles_or_held_points": {"about": "These are the structures' own B3LYP-D4 energies, with no thermal terms, above the reactants' complex. None is on the paths above.", "list": [{"between": ["the reactants' complex", "intermediate 2"], "is_a_saddle": true, "energy_kJ_per_mol": 58.5, "changing_bonds_ang": ["O–H 1.39", "Si–F 2.39", "F–H 1.02"]}, {"between": ["intermediate 2", "a side reaction's product"], "is_a_saddle": true, "energy_kJ_per_mol": 59.4, "changing_bonds_ang": ["O–H 1.39", "Si–F 2.36", "Si–F 2.46", "F–H 1.02"]}, {"between": ["the products' complex", "intermediate 1"], "is_a_saddle": true, "energy_kJ_per_mol": 59.5, "changing_bonds_ang": ["Si–O 2.06", "O–H 1.07", "F–H 1.33"]}, {"between": ["intermediate 3", "intermediate 1"], "is_a_saddle": true, "energy_kJ_per_mol": 69.6, "changing_bonds_ang": ["F–H 2.85"]}]}, "starts_in_the_search": 10190, "series": ["Si–OH, with OH or OSiH₃ on the centre, in which what changes is the number of OSiH₃ groups on the centre", "Si(OSiH₃)₂(OH)–OH with each etchant"], "structures_ang": {"the separate cluster": ["O -2.441 0.734 0.450", "Si -0.810 0.674 0.385", "O -0.113 2.071 0.872", "O -0.294 0.429 -1.129", "Si 0.935 0.482 -2.228", "O -0.396 -0.566 1.340", "Si 0.429 -1.984 1.510", "H -2.897 1.464 0.005", "H -0.295 2.407 1.763", "H 0.892 1.777 -2.947", "H 2.237 0.339 -1.533", "H 0.745 -0.633 -3.183", "H 1.373 -1.848 2.644", "H 1.174 -2.278 0.263", "H -0.540 -3.069 1.789"], "the reactants' complex": ["O 1.456 1.546 0.655", "Si 1.263 -0.050 0.887", "O 0.072 -0.357 1.949", "Si -0.982 -1.388 2.680", "O 2.670 -0.595 1.488", "Si 3.436 -1.477 2.648", "O 0.865 -0.832 -0.492", "F -0.348 2.750 -0.829", "F -0.006 2.123 -3.008", "N -2.558 1.358 0.023", "O 1.740 0.047 -2.823", "O -2.078 0.258 -3.430", "O -1.795 -1.145 -0.993", "H 0.781 2.030 0.114", "H -0.912 -2.726 2.044", "H -0.630 -1.498 4.114", "H -2.351 -0.840 2.544", "H 4.273 -0.573 3.471", "H 4.294 -2.489 1.988", "H 2.434 -2.153 3.508", "H 1.254 -0.523 -1.363", "H -0.166 2.438 -1.979", "H -2.380 0.371 -0.278", "H -2.656 1.400 1.042", "H -1.752 1.951 -0.279", "H -3.421 1.702 -0.410", "H 2.649 0.383 -2.796", "H 1.175 0.840 -2.960", "H -2.014 -0.295 -2.623", "H -1.367 0.919 -3.325", "H -2.123 -2.025 -0.756", "H -0.823 -1.150 -0.813"], "saddle 1": ["O -0.364 -0.122 -2.633", "Si 0.086 0.428 -1.154", "O 1.387 1.371 -1.616", "Si 2.736 1.208 -2.523", "O 0.899 -0.636 -0.174", "Si 0.601 -2.174 0.364", "O -0.734 1.673 -0.410", "F -0.913 1.163 3.494", "F -1.608 -0.663 -0.443", "N -2.611 -0.521 2.043", "O 0.479 2.350 1.970", "O -2.582 -1.886 -2.535", "O 2.642 0.785 1.530", "H -1.114 -0.748 -2.704", "H 2.434 1.400 -3.965", "H 3.714 2.241 -2.100", "H 3.346 -0.135 -2.344", "H -0.255 -2.181 1.572", "H 1.926 -2.729 0.734", "H 0.008 -3.017 -0.698", "H -1.618 1.416 -0.109", "H -2.653 -1.453 2.468", "H -2.242 -0.596 1.060", "H -0.282 1.690 2.828", "H -1.984 0.089 2.607", "H -3.554 -0.119 2.030", "H 1.338 1.856 1.877", "H 2.183 0.254 0.844", "H 0.040 2.237 1.090", "H -2.302 -2.814 -2.557", "H -2.382 -1.580 -1.618", "H 3.380 1.213 1.070"], "intermediate 1": ["O -1.252 0.500 -0.212", "Si 0.073 -0.178 -1.004", "O 0.977 1.291 -0.827", "Si 1.283 2.464 -1.932", "O 0.141 -0.109 -2.667", "Si -0.427 -1.003 -3.924", "O 1.222 -1.024 -0.122", "F -1.445 0.624 3.781", "F -0.874 -1.702 -1.147", "N 0.135 -1.424 2.691", "O -0.911 2.041 1.961", "O -1.594 -3.004 1.125", "O 1.761 1.859 1.709", "H -2.005 -0.101 -0.112", "H 2.251 2.029 -2.970", "H 0.047 2.943 -2.603", "H 1.884 3.604 -1.191", "H 0.134 -2.376 -3.914", "H 0.008 -0.320 -5.167", "H -1.909 -1.079 -3.916", "H 1.066 -1.979 -0.102", "H -0.512 -2.086 2.199", "H -0.419 -0.691 3.177", "H -1.097 1.513 1.136", "H 0.742 -0.994 1.977", "H 0.711 -1.932 3.369", "H -1.226 1.288 2.964", "H 2.289 2.671 1.693", "H 0.084 2.104 1.972", "H -1.372 -2.619 0.248", "H -1.367 -3.943 1.053", "H 1.599 1.633 0.758"], "saddle 2": ["O -0.834 -1.850 -0.273", "Si -1.126 -0.228 0.486", "O -1.307 1.350 1.171", "Si -1.380 2.891 0.643", "O -2.586 -0.773 1.052", "Si -3.766 -0.052 1.954", "O 0.325 -0.485 1.283", "F -1.177 0.411 -1.056", "F 2.598 -0.715 -2.113", "N 1.040 1.302 -2.643", "O 3.476 0.524 0.063", "O 1.323 -2.588 -1.062", "O 2.137 -2.536 1.506", "H 0.875 1.433 -3.646", "H -2.535 3.115 -0.266", "H -0.141 3.278 -0.085", "H -1.532 3.781 1.821", "H -3.270 0.319 3.301", "H -4.850 -1.054 2.101", "H -4.316 1.149 1.281", "H 0.588 0.275 1.823", "H 0.232 -2.192 -0.717", "H 0.145 1.109 -2.169", "H 1.443 2.162 -2.256", "H 1.837 -1.828 -1.514", "H 1.700 0.479 -2.474", "H 4.431 0.651 -0.027", "H 3.205 0.045 -0.759", "H -1.548 -2.173 -0.842", "H 1.769 -2.729 -0.185", "H 1.783 -3.254 2.053", "H 1.460 -1.818 1.551"], "intermediate 2": ["O -0.100 -1.133 1.049", "Si -0.015 -1.590 -0.761", "O -1.383 -0.678 -0.965", "Si -2.273 -0.211 -2.269", "O 1.441 -0.809 -0.872", "Si 2.504 -0.457 -2.077", "O -0.067 -3.166 -0.235", "F -0.207 1.362 1.434", "F 0.011 -2.065 -2.415", "N -2.839 1.435 1.284", "O 0.182 2.492 -0.965", "O 2.095 -1.560 2.436", "O 2.279 1.161 2.363", "H -0.174 -0.135 1.200", "H -1.432 0.442 -3.300", "H -2.985 -1.365 -2.872", "H -3.274 0.765 -1.773", "H 3.114 -1.692 -2.630", "H 1.849 0.295 -3.175", "H 3.572 0.383 -1.485", "H -0.011 -3.816 -0.951", "H 0.700 -1.415 1.590", "H -3.129 1.954 0.447", "H -3.264 1.869 2.111", "H -1.782 1.444 1.367", "H -3.170 0.467 1.205", "H 0.353 3.429 -0.794", "H 0.062 2.092 -0.072", "H 2.264 -0.587 2.523", "H 1.960 -1.882 3.341", "H 2.367 1.642 3.199", "H 1.351 1.327 2.062"], "intermediate 3": ["O -0.981 0.384 -0.747", "Si -0.305 -1.044 -0.231", "O -0.108 -2.288 -1.304", "Si -1.016 -3.577 -1.778", "O 0.300 -1.141 1.308", "Si -0.277 -1.717 2.739", "O 1.427 -0.489 -0.743", "F -1.845 -1.608 0.260", "F 2.178 1.671 0.245", "N 0.613 2.270 2.282", "O 0.664 2.377 -1.761", "O -2.027 1.782 1.375", "O 1.591 0.285 -3.298", "H -0.407 1.076 -1.151", "H -2.305 -3.142 -2.369", "H -1.281 -4.493 -0.642", "H -0.233 -4.300 -2.809", "H -1.446 -0.936 3.209", "H 0.819 -1.579 3.729", "H -0.651 -3.148 2.629", "H 1.775 0.361 -0.287", "H -0.384 2.130 1.992", "H 0.752 3.248 2.554", "H 1.295 2.299 -0.997", "H 1.530 -0.332 -1.725", "H 0.822 1.676 3.090", "H 0.369 3.299 -1.791", "H 0.909 -0.103 -3.867", "H -2.496 2.570 1.062", "H -1.769 1.293 0.557", "H 1.224 1.150 -3.008", "H 1.261 2.026 1.478"], "saddle 3": ["O -1.162 0.633 -0.469", "Si -1.014 -0.933 -0.009", "O -0.760 -1.254 1.569", "Si 0.446 -1.417 2.679", "O -0.555 -2.066 -1.091", "Si -1.205 -3.303 -1.964", "O 1.192 -0.536 -0.017", "F -2.641 -1.250 -0.022", "F 1.015 2.066 -0.281", "N 0.112 2.777 2.115", "O 2.053 1.780 -2.686", "O -2.575 2.157 1.408", "O 2.281 -0.948 -2.489", "H -0.359 1.218 -0.483", "H -0.211 -1.816 3.947", "H 1.155 -0.133 2.894", "H 1.408 -2.472 2.285", "H -1.784 -4.325 -1.059", "H -0.108 -3.904 -2.757", "H -2.260 -2.799 -2.877", "H 1.348 0.439 0.001", "H -0.914 2.601 2.024", "H 0.279 3.753 2.379", "H 1.644 1.957 -1.799", "H 1.573 -0.822 -0.887", "H 0.502 2.162 2.838", "H 1.408 2.101 -3.333", "H 1.667 -1.385 -3.099", "H -2.225 1.583 0.689", "H -3.063 1.556 1.992", "H 2.194 0.019 -2.683", "H 0.561 2.561 1.184"], "the products' complex": ["O -0.319 0.140 -2.026", "Si 0.316 -1.164 -1.334", "O 0.869 -0.874 0.156", "Si 1.219 -1.522 1.638", "O -0.745 -2.377 -1.350", "Si -2.039 -3.172 -0.704", "O 3.145 1.667 -0.864", "F 1.574 -1.665 -2.207", "F 0.713 2.317 -1.619", "N -0.049 2.281 0.977", "O -2.977 0.556 -1.389", "O -2.246 0.479 1.258", "O 2.608 1.608 1.826", "H 0.120 1.072 -1.891", "H 0.608 -0.672 2.681", "H 2.686 -1.590 1.808", "H 0.644 -2.888 1.707", "H -3.229 -2.916 -1.548", "H -2.282 -2.681 0.674", "H -1.730 -4.619 -0.683", "H 2.244 1.906 -1.209", "H -0.792 1.564 1.125", "H 0.835 2.015 1.460", "H -2.074 0.395 -1.745", "H 3.336 0.792 -1.234", "H 0.170 2.369 -0.045", "H -3.531 -0.144 -1.766", "H 3.088 2.344 2.234", "H -2.583 0.426 0.330", "H -2.098 -0.441 1.525", "H 2.893 1.612 0.877", "H -0.375 3.181 1.340"], "saddle 4": ["O -1.877 1.643 -1.091", "Si -0.680 0.558 -0.804", "O -0.511 0.105 0.769", "Si -1.482 -0.786 1.799", "O -0.458 -0.638 -1.881", "Si -1.251 -2.001 -2.382", "O 0.682 1.473 -1.103", "F -2.663 -0.696 -0.421", "F 2.728 0.633 -2.054", "N 3.851 0.073 0.483", "O 1.423 3.378 0.577", "O -4.560 -2.448 -0.193", "O 1.761 1.091 2.051", "H -2.740 1.221 -0.931", "H -1.604 -2.208 1.421", "H -0.683 -0.757 3.058", "H -2.772 -0.141 2.114", "H -0.372 -2.577 -3.433", "H -1.385 -3.004 -1.305", "H -2.558 -1.696 -3.004", "H 0.895 2.254 -0.513", "H 3.544 0.231 -0.496", "H 3.110 0.431 1.135", "H 3.997 -0.930 0.640", "H 4.733 0.571 0.651", "H 1.847 0.984 -1.679", "H 1.584 2.725 1.298", "H 0.713 3.953 0.904", "H -3.823 -1.783 -0.282", "H -4.111 -3.285 -0.008", "H 0.944 0.692 1.673", "H 1.720 0.935 3.007"]}, "run_times": ["search by a learned potential (OrbMol-v2) plus a model of solvation (32 atoms): 770 s on 32 vCPUs (AMD EPYC).", "convergence of saddles, with the descents to their ends, by B3LYP-D4 in C-PCM water, in PySCF, 7 runs (32 atoms): 683 to 5,467 s each on 16 vCPUs (AMD EPYC, Intel Xeon).", "relaxation of the lowest candidates by B3LYP-D4 in C-PCM water, in PySCF, 5 runs (32 atoms): 434 to 787 s each on 16 vCPUs (AMD EPYC).", "vibrations by B3LYP-D4 in C-PCM water, in PySCF, 9 runs (32 atoms): 772 to 1,237 s each on 32 vCPUs (AMD EPYC).", "def2-TZVPD single points in PySCF, in four functionals in SMD water, and in ωB97M-V also in C-PCM and a vacuum, 13 runs (32 atoms): 624 to 897 s each on 8 vCPUs (AMD EPYC, Intel Xeon).", "search by a learned potential (OrbMol-v2) plus a model of solvation, 3 runs (14 to 17 atoms): 109 to 483 s each on 16 vCPUs (AMD EPYC).", "relaxation of the lowest candidates by B3LYP-D4 in C-PCM water, in PySCF, 5 runs (2 to 17 atoms): 12 to 327 s each on 4 vCPUs (AMD EPYC, Intel Xeon).", "vibrations by B3LYP-D4 in C-PCM water, in PySCF, 3 runs (14 to 17 atoms): 130 to 161 s each on 16 vCPUs (AMD EPYC).", "search by a learned potential (OrbMol-v2) plus a model of solvation, 2 runs (2 to 3 atoms): 10 to 11 s each on 4 vCPUs (AMD EPYC).", "vibrations by B3LYP-D4 in C-PCM water, in PySCF, 2 runs (2 to 3 atoms): 7 s each on 4 vCPUs (AMD EPYC).", "def2-TZVPD single points in PySCF, in four functionals in SMD water, and in ωB97M-V also in C-PCM and a vacuum, 5 runs (2 to 17 atoms): 11 to 255 s each on 4 vCPUs (AMD EPYC)."]}